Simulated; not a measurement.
{"material": "amorphous Ta₂O₅", "defect": "interstitial Ag", "method": "These results are calculated by density functional theory, in the hybrid HSE06 unless a key names another functional. The film is modelled by 6 periodic cells, with no surface, which were chosen from 8 for a low energy and a wide gap. First the learned potential PET-MAD-S 1.6 quenched them from the melt at about 70 K/ps, with springs to keep hot anions from pairing. r²SCAN then aged each by keeping whichever of over 100 local disturbances lowered it, and r²SCAN+rVV10 relaxed it to zero stress. Plain r²SCAN then relaxed its atoms once more. Each site is a random hollow of a cell. The film only relaxes about the defect, and isn't melted or annealed with it, so an impurity that was there during growth may be bonded otherwise. The search can move the defect by a bond or more, and to another place at each charge. Our plane-wave PAW DFT code relaxed each charge at fixed volume and spin, first in r²SCAN (500 eV) from distorted starts and from the neighbouring charges' structures, and then in HSE06 (450 eV) from the best of those, and at some sites also from the bond that two holes make in the cell with nothing added, at Γ. Spin–orbit coupling and zero-point motion are left out. Charged cells have Kumagai and Oba's correction, and vertical levels that of Gake et al., both in our own code, with the film's dielectric constants from perturbation theory in r²SCAN, at Γ in one to three of its cells. A carrier that is trapped away from the defect gets a point charge of its own, even in a neutral cell. Where such a neutral has one pair and no spin, the defect's point charge is shifted by the dipole of the ions' moves. With a distant carrier the correction is rough, and can be off by more than the error stated below.", "known_error": "In our tests, mostly on vacancies, H and main-group guests in oxides and nitrides, a site's thermodynamic level in HSE06 moved by 0.05 eV in VASP at the same structures (root mean square), by 0.2 in a cell four times as large, and by 0.2 with 60% more starts, which moved a mean of six sites by 0.1. Most hardly moved, and a few by 1 eV or more. Those starts moved HSE06's vertical levels by 0.4 eV, and formation energies in both HSE06 and r²SCAN by 0.2, apart from two sites in Si₃N₄. Where we compared them, HSE06's gaps of such cells lay from about 1.5 eV under measured ones (SiO₂ and AlN) to about 1 over (Nb₂O₅), so whether a level near an edge is in a real film's gap isn't settled.", "check_against_measurements": "In HSE06, eleven vertical levels in amorphous oxides were 0.9 eV from measured absorption, photoemission and detrapping energies (root mean square), which misses our bar of 0.6, though an absorption also has the attraction that these leave out. The error in a change was 1.2 eV, against 2.1 for predicting none. HSE06's thermodynamic levels in two silicate glasses failed against redox potentials in melts: under 80% of pairs were in order, and changes were worse than predicting none. A melt compensates each charge and these cells don't, and the errors follow the defect's charge, by about 1 eV for each unit.", "definitions": "A level is the Fermi level at which two relaxed charges are equal in energy, whatever barrier lies between them. A vertical level keeps the atoms of its first charge, and has no attraction between electron and hole. Each method's edges are its own highest filled and lowest empty levels of the same cell with nothing added. They can be tail states, and they and the film's own traps can lie on the miscoordinated atoms that a fast quench leaves. U is the level at which a charge gains an electron less that at which it loses one. It is given only at sites where every carrier is on or beside the defect, and the spin on the Ag changes in both steps with no bond between anions made or broken, so its mean needn't be the difference of the mean levels. A carrier counts as spread if under about half of it lies in a sphere of 15 atoms' volume. So small a cell can't hold a shallow, hydrogen-like state. A state with no unpaired electron is spin-restricted. Each method has its own state of each charge, which is the lowest that it found before any correction, except that one with a spread carrier has to be 0.7 eV lower to count, and one with a carrier trapped elsewhere 0.5 eV. Charges that weren't tried can be lower, as the film itself can trap further carriers. A bond is any contact within 0.45 Å of the covalent radii's sum that no third atom bridges at over 80°. But two cations, or two anions, that have two N or O neighbours in common count as bonded only if they share a filled orbital near the gap. Formation energies have the Fermi level at the method's own valence edge, and exchange atoms with fcc Ag. They leave out what the glass itself gained, where undoing the defect shows a gain. If the Ag held all the change, its formal valence would be the charge.", "charges_tried": ["+3", "+2", "+1", "0", "−1"], "sites": 6, "levels": [{"charges": "+3/+2", "above_valence_edge_in_hse06_ev": {"mean": 1.36, "standard_deviation": 0.53, "sites": 6}, "below_conduction_edge_in_hse06_ev": {"mean": 3.52, "standard_deviation": 0.52, "sites": 6}, "above_valence_edge_by_site_in_hse06_ev": [1.82, 1.1, 1.52, 1.58, 1.74, 0.42], "above_valence_edge_where_all_carriers_are_on_or_beside_the_defect_in_hse06_ev": {"mean": 0.42, "sites": 1}, "above_valence_edge_in_r2scan_ev": {"mean": 0.11, "standard_deviation": 0.34, "sites": 6}, "notes_on_hse06": ["At 5 of the 6 sites a carrier lies mainly on the film's atoms beyond the defect's first neighbours at charge +3, in a trap that the film has anyway or that the defect made.", "At 1 of the 6 sites the spin changes on the atoms beside the Ag, and hardly on the Ag itself."]}, {"charges": "+2/+1", "above_valence_edge_in_hse06_ev": {"mean": 0.99, "standard_deviation": 0.11, "sites": 6}, "below_conduction_edge_in_hse06_ev": {"mean": 3.89, "standard_deviation": 0.11, "sites": 6}, "above_valence_edge_by_site_in_hse06_ev": [0.92, 1.07, 0.8, 1.03, 1.04, 1.1], "above_valence_edge_in_r2scan_ev": {"mean": 0.49, "standard_deviation": 0.11, "sites": 6}}, {"charges": "+1/0", "above_valence_edge_in_hse06_ev": {"mean": 4.52, "standard_deviation": 0.13, "sites": 6}, "below_conduction_edge_in_hse06_ev": {"mean": 0.36, "standard_deviation": 0.17, "sites": 6}, "above_valence_edge_by_site_in_hse06_ev": [4.46, 4.46, 4.68, 4.57, 4.32, 4.64], "above_valence_edge_where_all_carriers_are_on_or_beside_the_defect_in_hse06_ev": {"mean": 4.62, "standard_deviation": 0.08, "sites": 2}, "above_valence_edge_in_r2scan_ev": {"mean": 3.69, "standard_deviation": 0.16, "sites": 5}, "notes_on_hse06": ["At 4 of the 6 sites a carrier lies mainly on the film's atoms beyond the defect's first neighbours at charge 0, in a trap that the film has anyway or that the defect made."]}, {"charges": "0/−1", "above_valence_edge_in_hse06_ev": {"mean": 4.35, "standard_deviation": 0.45, "sites": 5}, "below_conduction_edge_in_hse06_ev": {"mean": 0.54, "standard_deviation": 0.42, "sites": 5}, "above_valence_edge_by_site_in_hse06_ev": [4.6, 4.57, 3.56, 4.41, 4.6, null], "above_valence_edge_where_all_carriers_are_on_or_beside_the_defect_in_hse06_ev": {"mean": 3.98, "standard_deviation": 0.6, "sites": 2}, "above_valence_edge_in_r2scan_ev": {"mean": 3.54, "standard_deviation": 0.44, "sites": 5}, "notes_on_hse06": ["At 3 of the 6 sites a carrier lies mainly on the film's atoms beyond the defect's first neighbours at charge 0 and −1, in a trap that the film has anyway or that the defect made.", "At 1 of the 6 sites there is no value, as a carrier is spread over the cell at charge −1."]}, {"charges": "+3/+1", "above_valence_edge_in_hse06_ev": {"mean": 1.18, "standard_deviation": 0.24, "sites": 6}, "below_conduction_edge_in_hse06_ev": {"mean": 3.71, "standard_deviation": 0.23, "sites": 6}, "above_valence_edge_by_site_in_hse06_ev": [1.37, 1.09, 1.16, 1.3, 1.39, 0.76], "above_valence_edge_where_all_carriers_are_on_or_beside_the_defect_in_hse06_ev": {"mean": 0.76, "sites": 1}, "above_valence_edge_in_r2scan_ev": {"mean": 0.3, "standard_deviation": 0.13, "sites": 6}, "notes_on_hse06": ["At 5 of the 6 sites a carrier lies mainly on the film's atoms beyond the defect's first neighbours at charge +3, in a trap that the film has anyway or that the defect made."]}, {"charges": "+1/−1", "above_valence_edge_in_hse06_ev": {"mean": 4.42, "standard_deviation": 0.17, "sites": 5}, "below_conduction_edge_in_hse06_ev": {"mean": 0.46, "standard_deviation": 0.15, "sites": 5}, "above_valence_edge_by_site_in_hse06_ev": [4.53, 4.52, 4.12, 4.49, 4.46, null], "above_valence_edge_where_all_carriers_are_on_or_beside_the_defect_in_hse06_ev": {"mean": 4.3, "standard_deviation": 0.26, "sites": 2}, "above_valence_edge_in_r2scan_ev": {"mean": 3.61, "standard_deviation": 0.18, "sites": 5}, "notes_on_hse06": ["At 3 of the 6 sites a carrier lies mainly on the film's atoms beyond the defect's first neighbours at charge −1, in a trap that the film has anyway or that the defect made.", "At 1 of the 6 sites there is no value, as a carrier is spread over the cell at charge −1."]}], "vertical_levels": [{"from_charge": "+3", "to_charge": "+2", "above_valence_edge_in_hse06_ev": {"mean": 1.7, "sites": 1}, "below_conduction_edge_in_hse06_ev": {"mean": 3.17, "sites": 1}, "above_valence_edge_by_site_in_hse06_ev": [null, null, null, null, null, 1.7], "notes_on_hse06": ["At 5 of the 6 sites there is no value, as a carrier lay away from the defect, the orbital nearest the gap wasn't the defect's, the changed state wasn't found on it, or a calculation failed. Any mean leaves such sites out."]}, {"from_charge": "+2", "to_charge": "+1", "above_valence_edge_in_hse06_ev": {"mean": 2.25, "standard_deviation": 0.11, "sites": 6}, "below_conduction_edge_in_hse06_ev": {"mean": 2.63, "standard_deviation": 0.12, "sites": 6}, "above_valence_edge_by_site_in_hse06_ev": [2.24, 2.2, 2.13, 2.25, 2.45, 2.23]}, {"from_charge": "+1", "to_charge": "+2", "above_valence_edge_in_hse06_ev": {"mean": -0.09, "standard_deviation": 0.15, "sites": 5}, "below_conduction_edge_in_hse06_ev": {"mean": 4.97, "standard_deviation": 0.16, "sites": 5}, "above_valence_edge_by_site_in_hse06_ev": [-0.21, 0.02, -0.27, -0.08, null, 0.09], "notes_on_hse06": ["At 3 of the 6 sites it lies within the valence band.", "At 1 of the 6 sites there is no value, as a carrier lay away from the defect, the orbital nearest the gap wasn't the defect's, the changed state wasn't found on it, or a calculation failed. Any mean leaves such sites out."]}, {"from_charge": "0", "to_charge": "+1", "above_valence_edge_in_hse06_ev": {"mean": 2.96, "standard_deviation": 0.09, "sites": 2}, "below_conduction_edge_in_hse06_ev": {"mean": 1.96, "standard_deviation": 0.09, "sites": 2}, "above_valence_edge_by_site_in_hse06_ev": [null, null, 2.9, 3.03, null, null], "notes_on_hse06": ["At 4 of the 6 sites there is no value, as a carrier lay away from the defect, the orbital nearest the gap wasn't the defect's, the changed state wasn't found on it, or a calculation failed. Any mean leaves such sites out."]}, {"from_charge": "0", "to_charge": "−1", "above_valence_edge_in_hse06_ev": {"mean": 5.06, "standard_deviation": 0.28, "sites": 2}, "below_conduction_edge_in_hse06_ev": {"mean": -0.14, "standard_deviation": 0.1, "sites": 2}, "above_valence_edge_by_site_in_hse06_ev": [null, null, 4.86, 5.26, null, null], "notes_on_hse06": ["At 4 of the 6 sites there is no value, as a carrier lay away from the defect, the orbital nearest the gap wasn't the defect's, the changed state wasn't found on it, or a calculation failed. Any mean leaves such sites out.", "At 2 of the 6 sites it lies within the conduction band."]}, {"from_charge": "−1", "to_charge": "0", "above_valence_edge_in_hse06_ev": {"mean": 2.65, "standard_deviation": 0.69, "sites": 2}, "below_conduction_edge_in_hse06_ev": {"mean": 2.27, "standard_deviation": 0.51, "sites": 2}, "above_valence_edge_by_site_in_hse06_ev": [null, null, 2.16, 3.14, null, null], "notes_on_hse06": ["At 4 of the 6 sites there is no value, as a carrier lay away from the defect, the orbital nearest the gap wasn't the defect's, the changed state wasn't found on it, or a calculation failed. Any mean leaves such sites out."]}], "u_by_charge_in_hse06_ev": {"+1": {"mean": 3.71, "standard_deviation": 0.24, "sites": 2}, "0": {"mean": -0.64, "standard_deviation": 0.68, "sites": 2}}, "states_in_hse06": [{"charge": "+3", "sites_by_where_its_carriers_lie": {"some trapped elsewhere in the film": 5, "on or beside the defect": 1}, "sites_where_it_is_the_lowest_of_the_charges_tried_somewhere_in_the_gap": 6, "sites_by_unpaired_electrons": {"0": 5, "2": 1}, "sites_by_element_with_most_spin": {"O": 1}, "sites_with_a_new_bond_between_anions": {"O–O": 5}, "the_guests_spin_and_bonds_are_of": "the 1 of these sites with no carrier elsewhere", "spin_on_the_added_Ag_where_the_state_has_unpaired_electrons": {"mean": 0.56, "sites": 1}, "bonds_of_the_added_Ag": {"O": {"mean_number": 3.0, "mean_length_angstrom": 2.07}}, "formation_energy_in_r2scan_ev": {"mean": -2.26, "standard_deviation": 0.26, "sites": 6}}, {"charge": "+2", "sites_by_where_its_carriers_lie": {"on or beside the defect": 6}, "sites_where_it_is_the_lowest_of_the_charges_tried_somewhere_in_the_gap": 1, "sites_by_unpaired_electrons": {"1": 6}, "sites_by_element_with_most_spin": {"Ag": 6}, "spin_on_the_added_Ag_where_the_state_has_unpaired_electrons": {"mean": 0.5, "standard_deviation": 0.04, "sites": 6}, "bonds_of_the_added_Ag": {"O": {"mean_number": 3.7, "mean_length_angstrom": 2.16}}, "formation_energy_in_r2scan_ev": {"mean": -2.15, "standard_deviation": 0.44, "sites": 6}}, {"charge": "+1", "sites_by_where_its_carriers_lie": {"on or beside the defect": 6}, "sites_where_it_is_the_lowest_of_the_charges_tried_somewhere_in_the_gap": 6, "sites_by_unpaired_electrons": {"0": 6}, "bonds_of_the_added_Ag": {"O": {"mean_number": 3.3, "mean_length_angstrom": 2.34}}, "formation_energy_in_r2scan_ev": {"mean": -1.67, "standard_deviation": 0.37, "sites": 6}}, {"charge": "0", "sites_by_where_its_carriers_lie": {"some trapped elsewhere in the film": 4, "on or beside the defect": 2}, "sites_where_it_is_the_lowest_of_the_charges_tried_somewhere_in_the_gap": 4, "sites_by_unpaired_electrons": {"1": 6}, "sites_by_element_with_most_spin": {"Ta": 5, "Ag": 1}, "the_guests_spin_and_bonds_are_of": "the 2 of these sites with no carrier elsewhere", "spin_on_the_added_Ag_where_the_state_has_unpaired_electrons": {"mean": 0.3, "standard_deviation": 0.0, "sites": 2}, "bonds_of_the_added_Ag": {"O": {"mean_number": 2.5, "mean_length_angstrom": 2.38}, "Ta": {"mean_number": 1.0, "mean_length_angstrom": 2.87}}, "formation_energy_in_r2scan_ev": {"mean": 2.15, "standard_deviation": 0.19, "sites": 5}}, {"charge": "−1", "sites_by_where_its_carriers_lie": {"some trapped elsewhere in the film": 3, "on or beside the defect": 2, "some spread over the cell": 1}, "sites_where_it_is_the_lowest_of_the_charges_tried_somewhere_in_the_gap": 5, "sites_by_unpaired_electrons": {"0": 5}, "the_guests_spin_and_bonds_are_of": "the 2 of these sites with no carrier elsewhere", "bonds_of_the_added_Ag": {"Ta": {"mean_number": 1.5, "mean_length_angstrom": 2.68}, "O": {"mean_number": 1.0, "mean_length_angstrom": 2.24}}, "formation_energy_in_r2scan_ev": {"mean": 5.69, "standard_deviation": 0.35, "sites": 5}}], "film": {"cells": 6, "atoms_in_a_cell": {"O": 75, "Ta": 30}, "atoms_of_all_its_cells_by_number_of_bonds_in_r2scan": {"O": {"2": 305, "3": 144, "4": 1}, "Ta": {"4": 2, "5": 50, "6": 109, "7": 18, "8": 1}}, "density_in_r2scan_rvv10_g_per_cm3": 7.66, "static_dielectric_constant_in_r2scan": 22.49, "electronic_dielectric_constant_in_r2scan": 4.44, "gap_in_hse06_ev": 4.88, "gap_in_r2scan_ev": 3.78, "cells_found_to_trap_one_hole_stably_with_nothing_added_in_hse06": "6 of 6", "level_of_that_hole_above_valence_edge_in_hse06_ev": {"mean": 1.01, "standard_deviation": 0.08, "sites": 6}, "cells_found_to_trap_one_electron_stably_with_nothing_added_in_hse06": "6 of 6", "level_of_that_electron_above_valence_edge_in_hse06_ev": {"mean": 4.6, "standard_deviation": 0.14, "sites": 6}}, "run_times": ["a batch of r²SCAN relaxations in our DFT code, 181 runs (105 to 106 atoms): 13 to 1,008 s each on 16 vCPUs (AMD EPYC, Intel Xeon).", "a batch of HSE06 relaxations in our DFT code, 45 runs (105 to 106 atoms): 38 to 594 s each on 16 vCPUs (AMD EPYC).", "a batch of HSE06 single points in our DFT code, 6 runs (106 atoms): 181 to 3,028 s each on 16 vCPUs (AMD EPYC).", "a further HSE06 relaxation in our DFT code, 11 runs (106 atoms): 78 to 848 s each on 16 vCPUs (Intel Xeon).", "a further r²SCAN relaxation in our DFT code, 7 runs (106 atoms): 20 to 66 s each on 16 vCPUs (Intel Xeon)."]}